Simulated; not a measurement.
{"formula": "HfTa4W", "space_group": "C2/m", "property": "relaxed structure and formation energy", "method": {"name": "r²SCAN", "program": "dft", "known_error": "On alloys and other crystals with few anions or none in our tests, it missed measured formation enthalpies by 0.05 eV per atom and volumes by 1.5% on average. Its competing phases and elements may have used any of our builds. Put on one zero, their energies agreed within 0.13 meV per atom in nine of ten, but about one magnetic run in fifty ended in another state."}, "notes": ["A learned potential took the relaxation's first steps, and DFT finished it. No distortion of lower symmetry was looked for, except any that an order of spins or orbitals brings, so the crystal may be unstable against one.", "The values with spin–orbit coupling rest on a further run, with no atom moved. All the others leave it out.", "The hull is built from a list of measured and predicted phases of these elements, in the same method. Most of those were relaxed by a learned potential and then loosely by DFT, which in a few left the potential's cell as it was.", "In our tests the cohesive energies of 22 transition metals missed by 0.4 eV per atom on average, and a compound carries its elements' errors in proportion.", "The states at the Fermi level are averaged over about 0.1 eV.", "A label such as Ta1 counts that element's sites, in the structure's order.", "The formation energy is relative to hcp Hf, bcc Ta and bcc W.", "Our list of phases has no other structure of this formula, so none was compared."], "structure": {"cell": {"a": 10.396, "b": 3.27, "c": 6.822, "beta": 109.2}, "sites": [["Hf", "2a", 0, 0, 0], ["Ta", "4i", 0.3291, 0, 0.1793], ["Ta", "4i", 0.3396, 0, 0.6515], ["W", "2c", 0, 0, 0.5]], "relaxed_in": "r²SCAN", "before_relaxation": {"source": "a calculated one from the Alexandria database", "space_group": "C2/m", "cell": {"a": 10.444, "b": 3.28, "c": 6.82, "beta": 108.87}, "sites": [["Hf", "2a", 0, 0, 0], ["Ta", "4i", 0.3293, 0, 0.1787], ["Ta", "4i", 0.3383, 0, 0.6523], ["W", "2c", 0, 0, 0.5]]}}, "values": {"formation_energy_eV_per_atom": 0.043, "energy_above_hull_meV_per_atom": 91, "cohesive_energy_eV_per_atom": 7.65, "band_gap_eV": 0.0, "states_at_fermi_level_per_eV_per_atom": 1.17, "unenhanced_sommerfeld_coefficient_mJ_per_K2_per_mol_of_atoms": 2.77, "density_g_per_cm3": 16.47, "volume_Å3_per_atom": 18.25, "magnetic_order": "none", "formation_energy_with_spin_orbit_eV_per_atom": 0.044, "band_gap_with_spin_orbit_eV": 0.0, "states_at_fermi_level_with_spin_orbit_per_eV_per_atom": 1.2, "dimensions_of_bonding": 3, "is_polar": false, "nearest_neighbours_Å": {"Ta–W": 2.77, "Hf–Ta": 2.92}, "neighbours": {"Hf": "10 Ta (4 at 2.92, 4 at 2.96 and 2 at 3.23 Å), 2 Hf at 3.27 Å and 2 W at 3.41 Å", "Ta1": "2 W at 2.84 Å, 9 Ta at 2.90 to 3.64 Å and 3 Hf (2 at 2.96 and 1 at 3.23 Å)", "Ta2": "3 W (2 at 2.77 and 1 at 3.34 Å), 9 Ta at 2.81 to 3.64 Å and 2 Hf at 2.92 Å", "W": "10 Ta (4 at 2.77, 4 at 2.84 and 2 at 3.34 Å), 2 W at 3.27 Å and 2 Hf at 3.41 Å"}, "lowest_mixture_of_other_formulas": [{"formula": "Ta", "space_group": "P-42_1m", "share_of_atoms": 0.667, "formation_energy_eV_per_atom": -0.01, "lies_below_the_elements_reference": true, "structure_is_from": "the Materials Project"}, {"formula": "HfW2", "space_group": "Fd-3m", "share_of_atoms": 0.25, "formation_energy_eV_per_atom": -0.166, "structure_is_from": "the Materials Project"}, {"formula": "Hf", "share_of_atoms": 0.083}], "energy_above_that_mixture_meV_per_atom": 91}, "notes_on_the_results": {"notes": ["No lower state came from starting with parallel or opposed spins."]}, "run_times": {"relaxation_and_ground_state": ["The learned potential PET-MAD, first guess at the structure, which DFT may not use (6 atoms): 12 s on 4 vCPUs (AMD EPYC).", "r²SCAN single point, 12 runs (6 atoms): from 11 s (288 k-points, light settings) to 28 s (288 k-points, spin-polarised, light settings) on 4 vCPUs, summing to 3.9 min.", "r²SCAN relaxation, 2 runs (6 atoms): 11 s (392 k-points, 6 steps) and 15 s (864 k-points, 5 steps) on 16 vCPUs (AMD EPYC).", "r²SCAN single point with band energies (6 atoms, 441 k-points, bands at 516 k-points): 11 s on 16 vCPUs (AMD EPYC).", "r²SCAN single point with density of states (6 atoms, 225 k-points, 1,800-point k-mesh for the density of states): 10 s on 16 vCPUs (AMD EPYC).", "r²SCAN+SOC single point with density of states (6 atoms, 225 k-points, 1,800-point k-mesh for the density of states): 38 s on 16 vCPUs (AMD EPYC).", "Together these used 39 vCPU-minutes."]}}